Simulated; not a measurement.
{"formula": "Cs2NaBiCl6", "space_group": "Fm-3m", "property": "an insulator's gap by GW with its levels iterated, and r²SCAN's screening held", "method": {"name": "evGW₀, starting from the crystal as relaxed in r²SCAN+rVV10", "program": "VASP 6.6.1; our DFT code", "as_run": ["evGW₀, by VASP on top of our DFT code's G₀W₀, on the structure that r²SCAN+rVV10 relaxed in our DFT code, without spin–orbit coupling or phonons. The levels in G are iterated, while the orbitals and the screening stay r²SCAN's."], "by_quantity": ["band gap, least direct gap: evGW₀"], "in_general": "The quasiparticle levels are put back into the Green's function until they reproduce themselves, while the orbitals and the screening stay r²SCAN's. That suits s and p semiconductors, and fails where r²SCAN's bands are poor. Spin–orbit coupling and phonons are left out. On nine simple solids it missed measured gaps, with phonons' effect removed, by 0.1 eV on average and 0.4 at worst. Our DFT code calculates the first step and VASP the further cycles. Our own scripts extrapolate the first step in plane waves and k-points, add the cycles' change, and interpolate onto denser bands."}, "notes": ["evGW₀, by VASP on top of our DFT code's G₀W₀, on the structure that r²SCAN+rVV10 relaxed in our DFT code, without spin–orbit coupling or phonons. The levels in G are iterated, while the orbitals and the screening stay r²SCAN's."], "structure": {"cell": {"a": 10.767}, "sites": [["Cs", "8c", 0.25, 0.25, 0.25], ["Na", "4a", 0, 0, 0], ["Bi", "4b", 0.5, 0.5, 0.5], ["Cl", "24e", 0.2502, 0, 0]], "relaxed_in": "r²SCAN+rVV10", "starting_structure": "a measured one from the Crystallography Open Database"}, "values": {"band_gap_by_evGW₀_in_eV": 6.41, "least_direct_gap_by_evGW₀_in_eV": 6.63}, "notes_on_the_results": {"notes": ["Band gap by evGW₀: 6.41 eV, indirect, from W to L. The least direct gap is 6.63 eV, at L.", "Between the two edge states r²SCAN gives a gap of 4.20 eV, one step of GW from it gives 6.16 and evGW₀ gives 6.41.", "One step keeps only the share Z of the correction, 0.80 at the top and 0.83 at the bottom, and iterating the levels restores part of the rest.", "Convergence: the first step is our DFT code's, extrapolated in its k-mesh and basis, with a remainder that is fitted to higher cutoffs in small cells. What the cycles add to it is VASP's, on 8 k-points with the screening cut off at 100 eV. The numerical error is about ±0.11 eV, its largest part from the first step's extrapolations.", "Spin–orbit coupling narrows r²SCAN's gap by 0.99 eV, which isn't included."], "on_the_method": {"caveats": ["The numerical error is about ±0.11 eV, its largest part from the first step's extrapolations."], "uncertainty_of_the_calculation": {"band gap": "0.11 eV"}}}, "run_times": {"this_calculation": ["Our DFT code, G₀W₀@r²SCAN quasiparticle energies with their ground state, 5 runs (10 atoms): from 9 s (1 k-point, 751 bands, 100 eV screening cutoff) to 28 s (1 k-point, 1,548 bands, 165 eV screening cutoff) on 4 vCPUs (AMD EPYC), summing to 90 s.", "Our DFT code, G₀W₀@r²SCAN quasiparticle energies with their ground state (10 atoms, 1 k-point, 3,016 bands, 260 eV screening cutoff): 31 s on 16 vCPUs (Intel Xeon).", "Our DFT code, r²SCAN+rVV10 single point with band energies (10 atoms, 3×3×3 k-mesh, bands at 1 k-point): 4 s on 4 vCPUs (AMD EPYC).", "Our DFT code, r²SCAN single point, 2 runs (10 atoms): 4 s (3×3×3 k-mesh) and 4 s (5×5×5 k-mesh) on 4 vCPUs (AMD EPYC).", "Our DFT code, r²SCAN single point with band energies, 2 runs (10 atoms, 3×3×3 k-mesh): 6 s (bands at 22 k-points) and 10 s (bands at 13 k-points) on 4 vCPUs (AMD EPYC).", "Our DFT code, r²SCAN+SOC single point with band energies (10 atoms, 3×3×3 k-mesh, with a search for the band edges over many further k-points): 10 s on 16 vCPUs (Intel Xeon)."]}}